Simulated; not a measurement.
{"formula": "La6Ti2O5S8", "space_group": "P2_1/m", "property": "phonon spectrum", "method": {"name": "harmonic phonons by finite displacements in r²SCAN", "program": "Our DFT code for the forces and phonopy 4.13 for the interpolation, with our own scripts for the force constants and sums", "known_error": "In our tests of r²SCAN, 11 of 136 crystals with a measured structure had an imaginary mode, and in 7 crystals whose lowest mode was at 20i to 73i cm⁻¹, VASP's lay within 9 cm⁻¹ of it."}, "notes": ["The force constants are from frozen waves at 8 distinct wavevectors, on a superlattice that is at least 8 Å across.", "The LO–TO splitting is from Born charges and ε∞ found by perturbation theory in our DFT code with r²SCAN.", "The optical frequencies at Γ are without the shift of the longitudinal modes.", "The zone's boundary is listed only where a wave doubles the cell.", "The dispersion's lines are in the reciprocal axes of the conventional cell, and run from Γ up to the wave that doubles the primitive cell. A point with * is interpolated, which is least sure for the lowest branches, and can make a real mode imaginary. At ζ = 0 the longitudinal modes have their shift for that direction. On a superlattice under 10 Å across, a low mode with * can be off by half or more, as one was in our test of HfVGe. Only the lowest and the highest modes are listed, and … stands for the rest.", "A negative frequency is an imaginary one.", "Wavevectors q are in the reciprocal axes of the conventional cell.", "The remaining notes are on the crystal's structure and ground state.", "The gap in r²SCAN is typically 20 to 30% too narrow, by our tests."], "caution": "Some of these results are doubtful; see the notes after them.", "structure": {"cell": {"a": 12.765, "b": 4.011, "c": 16.493, "beta": 97.1}, "sites": [["La", "2e", 0, 0.25, 0.1198], ["La", "2e", 0.0679, 0.25, 0.3828], ["La", "2e", 0.3958, 0.25, 0.3735], ["La", "2e", 0.6146, 0.25, 0.1026], ["La", "2e", 0.6804, 0.25, 0.8516], ["La", "2e", 0.7297, 0.25, 0.3975], ["Ti", "2e", 0.156, 0.25, 0.732], ["Ti", "2e", 0.442, 0.25, 0.7268], ["O", "2e", 0.2886, 0.25, 0.6927], ["O", "2e", 0.4541, 0.25, 0.8387], ["O", "2e", 0.5666, 0.25, 0.2817], ["O", "2e", 0.5836, 0.25, 0.7136], ["O", "2e", 0.8475, 0.25, 0.283], ["S", "2e", 0.0878, 0.25, 0.5681], ["S", "2e", 0.1969, 0.25, 0.8725], ["S", "2e", 0.2252, 0.25, 0.2312], ["S", "2e", 0.392, 0.25, 0.0348], ["S", "2e", 0.4308, 0.25, 0.5618], ["S", "2e", 0.7642, 0.25, 0.5761], ["S", "2e", 0.8872, 0.25, 0.9541], ["S", "2e", 0.9723, 0.25, 0.7452]], "relaxed_in": "r²SCAN", "starting_structure": "a calculated one from the Materials Project"}, "values": {"has_imaginary_modes": true, "most_imaginary_frequency_cm-1": -292, "most_imaginary_at": "q = (0, 0, 1/2)", "highest_frequency_cm-1": 731, "optical_frequencies_at_gamma_cm-1": [-292, -291, -138, -137, 40, 49, 50, 54, 55, 64, 65, 65, 71, 71, 76, 78, 78, 79, 85, 86, 88, 88, 90, 93, 94, 95, 98, 99, 99, 104, 105, 107, 108, 120, 123, 123, 133, 138, 140, 140, 143, 145, 151, 160, 167, 171, 173, 175, 176, 179, 184, 184, 186, 188, 190, 190, 190, 194, 194, 198, 198, 200, 202, 202, 206, 206, 208, 209, 218, 219, 224, 226, 227, 230, 232, 236, 236, 237, 241, 241, 243, 244, 251, 257, 259, 271, 271, 277, 281, 284, 285, 288, 295, 295, 300, 313, 313, 328, 329, 330, 330, 355, 356, 379, 382, 383, 387, 399, 399, 412, 419, 429, 429, 470, 470, 483, 492, 599, 601, 625, 651, 708, 719], "highest_longitudinal_frequency_at_gamma_cm-1": 720, "frequencies_at_zone_boundary_cm-1": {"q = (0, 0, 1/2)": [-292, -291, -138, -137, 23, 29, 30, 32, 48, 48, 51, 55, 60, 65, 66, 66, 73, 74, 76, 77, 79, 80, 85, 86, 86, 91, 91, 92, 99, 101, 101, 104, 105, 107, 109, 111, 113, 125, 128, 133, 136, 142, 143, 144, 146, 148, 162, 165, 171, 171, 176, 179, 182, 184, 184, 187, 189, 190, 191, 192, 194, 196, 200, 200, 200, 201, 202, 207, 207, 208, 210, 218, 223, 223, 226, 230, 236, 236, 236, 237, 241, 241, 243, 244, 251, 255, 259, 270, 272, 276, 281, 284, 286, 287, 295, 295, 296, 303, 312, 314, 328, 329, 330, 330, 356, 356, 381, 381, 385, 387, 399, 399, 418, 422, 427, 431, 470, 470, 493, 496, 599, 601, 646, 651, 717, 719], "q = (1/2, 0, 0)": [-292, -291, -138, -137, 30, 34, 41, 43, 45, 52, 57, 61, 62, 62, 64, 67, 68, 74, 77, 78, 80, 81, 84, 86, 88, 89, 91, 92, 95, 97, 101, 102, 104, 104, 111, 112, 116, 123, 126, 134, 135, 139, 142, 144, 144, 148, 169, 169, 173, 174, 176, 178, 179, 181, 183, 186, 188, 188, 190, 193, 195, 198, 199, 200, 202, 202, 208, 210, 210, 210, 212, 219, 220, 222, 224, 225, 228, 231, 234, 235, 238, 241, 245, 249, 249, 253, 259, 260, 264, 277, 280, 283, 286, 288, 294, 294, 299, 302, 313, 313, 329, 330, 330, 330, 354, 354, 382, 382, 392, 397, 399, 399, 412, 418, 433, 440, 470, 470, 481, 486, 620, 623, 650, 652, 707, 720], "q = (1/2, 0, 1/2)": [-292, -291, -138, -137, 38, 38, 43, 44, 47, 50, 53, 54, 54, 60, 62, 67, 75, 76, 80, 81, 83, 84, 86, 87, 87, 87, 88, 89, 92, 98, 103, 103, 103, 104, 106, 109, 117, 123, 125, 131, 135, 142, 144, 144, 148, 148, 169, 169, 171, 176, 176, 178, 179, 182, 186, 186, 188, 188, 190, 192, 194, 194, 196, 200, 200, 202, 209, 210, 210, 211, 212, 212, 217, 222, 224, 225, 228, 232, 238, 241, 241, 244, 247, 249, 249, 252, 257, 257, 268, 274, 283, 283, 287, 287, 294, 294, 298, 302, 313, 314, 329, 329, 330, 330, 354, 354, 381, 383, 391, 392, 399, 399, 415, 419, 432, 441, 470, 470, 483, 486, 621, 626, 642, 648, 708, 723], "q = (1/2, 1/2, 0)": [50, 50, 63, 63, 65, 65, 72, 72, 76, 76, 84, 84, 86, 86, 90, 90, 95, 95, 101, 101, 104, 104, 105, 105, 126, 126, 132, 132, 132, 132, 142, 142, 146, 146, 152, 152, 158, 158, 158, 158, 164, 164, 171, 171, 181, 181, 182, 182, 187, 187, 190, 190, 197, 197, 200, 200, 202, 202, 207, 207, 212, 212, 216, 216, 218, 218, 219, 219, 227, 227, 227, 227, 228, 228, 233, 233, 237, 237, 247, 247, 254, 254, 256, 256, 257, 257, 268, 268, 271, 271, 275, 275, 287, 287, 309, 309, 324, 324, 331, 331, 344, 344, 356, 356, 368, 368, 384, 384, 404, 404, 412, 412, 460, 460, 464, 464, 475, 475, 536, 536, 594, 594, 624, 624, 731, 731], "q = (1/2, 1/2, 1/2)": [50, 50, 63, 63, 65, 65, 71, 71, 76, 76, 84, 84, 86, 86, 90, 90, 95, 95, 100, 100, 104, 104, 105, 105, 126, 126, 131, 131, 132, 132, 142, 142, 148, 148, 151, 151, 156, 156, 158, 158, 164, 164, 172, 172, 181, 181, 182, 182, 187, 187, 191, 191, 196, 196, 200, 200, 202, 202, 208, 208, 211, 211, 214, 214, 219, 219, 221, 221, 226, 226, 228, 228, 231, 231, 233, 233, 235, 235, 248, 248, 252, 252, 255, 255, 260, 260, 268, 268, 270, 270, 275, 275, 287, 287, 309, 309, 324, 324, 331, 331, 344, 344, 356, 356, 368, 368, 384, 384, 404, 404, 412, 412, 460, 460, 464, 464, 475, 475, 536, 536, 594, 594, 624, 624, 731, 731], "q = (0, 1/2, 0)": [51, 51, 62, 62, 66, 66, 72, 72, 77, 77, 82, 82, 88, 88, 90, 90, 96, 96, 101, 101, 104, 104, 104, 104, 125, 125, 129, 129, 138, 138, 140, 140, 145, 145, 153, 153, 156, 156, 161, 161, 164, 164, 173, 173, 179, 179, 182, 182, 188, 188, 192, 192, 194, 194, 197, 197, 200, 200, 208, 208, 212, 212, 215, 215, 217, 217, 221, 221, 224, 224, 226, 226, 230, 230, 233, 233, 238, 238, 247, 247, 255, 255, 257, 257, 262, 262, 267, 267, 270, 270, 275, 275, 286, 286, 309, 309, 326, 326, 331, 331, 346, 346, 356, 356, 368, 368, 382, 382, 404, 404, 412, 412, 460, 460, 464, 464, 475, 475, 536, 536, 594, 594, 624, 624, 731, 731], "q = (0, 1/2, 1/2)": [51, 51, 62, 62, 66, 66, 72, 72, 76, 76, 82, 82, 88, 88, 90, 90, 96, 96, 99, 99, 104, 104, 105, 105, 125, 125, 130, 130, 138, 138, 139, 139, 146, 146, 151, 151, 156, 156, 160, 160, 165, 165, 174, 174, 179, 179, 183, 183, 186, 186, 192, 192, 193, 193, 197, 197, 202, 202, 208, 208, 209, 209, 214, 214, 218, 218, 220, 220, 225, 225, 227, 227, 232, 232, 235, 235, 236, 236, 246, 246, 253, 253, 258, 258, 262, 262, 266, 266, 271, 271, 275, 275, 286, 286, 309, 309, 326, 326, 331, 331, 346, 346, 356, 356, 368, 368, 382, 382, 404, 404, 412, 412, 460, 460, 464, 464, 475, 475, 536, 536, 594, 594, 624, 624, 731, 731]}, "dispersion_cm-1": {"(ζ, 0, 0)": {"ζ = 0": [-292, -291, -138, -137, 0, 0, 0, 40, 49, 50, 54, 55, 64, 65, 65, 71, 71, "…", 625, 651, 654, 710, 719], "ζ = 1/4*": [-292, -291, -138, -137, 17, 22, 32, 39, 49, 52, 53, 58, 58, 60, 69, "…", 625, 650, 653, 708, 720], "ζ = 1/2": [-292, -291, -138, -137, 30, 34, 41, 43, 45, 52, 57, 61, 61, 62, 64, "…", 623, 650, 652, 707, 720]}, "(0, ζ, 0)": {"ζ = 0": [-291, -241, -137, -36, 0, 0, 0, 40, 49, 50, 53, 55, 64, 65, 66, 71, 73, "…", 601, 625, 651, 708, 719], "ζ = 1/4*": [34, 50, 52, 56, 56, 58, 62, 62, 68, 69, 75, 81, 82, 83, 84, "…", 600, 614, 623, 712, 715], "ζ = 1/2": [51, 51, 62, 62, 66, 66, 72, 72, 77, 77, 82, 82, 88, 88, 90, 90, 96, 96, 101, 101, 103, 103, 104, 104, 125, 125, 129, 129, 138, 138, "…", 475, 475, 536, 536, 594, 594, 624, 624, 731, 731]}, "(0, 0, ζ)": {"ζ = 0": [-292, -291, -138, -137, 0, 0, 0, 40, 49, 50, 53, 55, 64, 65, 65, 71, 71, "…", 601, 645, 651, 717, 719], "ζ = 1/4*": [-292, -291, -138, -137, 13, 16, 26, 36, 44, 48, 54, 57, 64, 65, 66, "…", 601, 645, 651, 717, 719], "ζ = 1/2": [-292, -291, -138, -137, 23, 29, 30, 32, 48, 48, 51, 55, 60, 65, 66, "…", 601, 646, 651, 717, 719]}}, "density_of_states": {"bin_width_cm-1": 40, "percent_of_modes": [1, 9, 13, 9, 13, 16, 11, 4, 5, 4, 3, 3, 1, 1, 1, 2, 0, 1, 1], "percent_imaginary": 1.1}, "mean_frequency_cm-1": null, "zero_point_energy_meV_per_atom": null, "vibrational_entropy_J_per_K_mol_atoms": null, "isochoric_heat_capacity_J_per_K_mol_atoms": null}, "ground_state": {"method": "r²SCAN", "program": "our DFT code", "energy_above_hull_meV_per_atom": 3, "magnetic_order": "none"}, "notes_on_the_results": {"notes": ["There are imaginary modes at 4 of the 8 wavevectors that were calculated. The lowest calculated mode is 292i cm⁻¹ at q = (0, 0, 1/2). It has 65% of its kinetic energy on Ti and 32% on O, and moves the atoms mostly along b. O moves furthest. So the crystal would distort at 0 K.", "The sums over the modes don't count as values, since they need every mode to be real. With every imaginary mode, which is 1.1% of all, taken as a real one of the same size, the sums over the zone give a mean frequency of 235 cm⁻¹, a zero-point energy of 43.7 meV per atom, and at 298 K an entropy of 28.2 and a heat capacity of 21.9 J/(K·mol of atoms). The lowest gap in the spectrum runs from 537 to 594 cm⁻¹."]}, "run_times": {"this_property": ["Our DFT code, r²SCAN single point, 339 runs: from 24 s (42 atoms, 32 k-points) to 4.2 min (84 atoms, 16 k-points) on 16 vCPUs, summing to 9.6 h.", "Our DFT code, r²SCAN DFPT permittivity and Born charges with their ground state (42 atoms, 24 k-points, further k-points of its own for the field's response): 82 s on 16 vCPUs (AMD EPYC).", "phonopy, phonon spectrum and thermal properties from given force constants (42 atoms): 37 s on 4 vCPUs (Intel Xeon).", "phonopy, phonon density of states from given force constants (42 atoms): 3 s on 4 vCPUs (Intel Xeon).", "phonopy, phonon dispersion from given force constants (42 atoms): 3 s on 4 vCPUs (Intel Xeon).", "Together these used 154 vCPU-hours."]}}